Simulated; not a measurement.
{"formula": "Rb2Hg2PuTe4", "space_group": "C2/m", "property": "orbital make-up of the electronic states", "method": {"name": "r²SCAN+rVV10, with Löwdin's projections of the states", "program": "our DFT code", "known_error": "In our tests on 61 crystals, our DFT code and VASP agreed within 0.05 eV on a centre and 1 point on a share nine times in ten, but another choice of orbitals often changes a share by 10 to 60% of itself, and typically moves a centre by 0.1 eV, or by 0.3 for an early metal's d and 0.7 for a metal's p."}, "notes": ["Our DFT code projects the states on free atoms' orbitals, made orthogonal by Löwdin's method, and our own script averages over energy, so counts and shares are approximate.", "A shell's centre is the mean energy of the middle 80% of its filled states, over all its element's atoms, and its marks are the means around their 10% and 90% points. Its count includes its share of the bonds, so a formally empty shell has one too.", "Energies are from the Fermi level, and states are counted down to −12 eV, or −17 for Rb 4p, Hg 5d, Pu 6d, Te 5s and Te 5p. A shell may have gaps between its marks, so its centre is a mean and needn't be a level. Weight in a distant band can pull a mark far out, and the centre too.", "In reality the 5f states of Pu are much changed by spin–orbit coupling and by correlation, which are left out, so their figures are only a rough guide.", "Densities of states are of both spins, and are converged to about 5%, except beside narrow peaks and in dips. Those at the Fermi level are averaged over about 0.1 eV, so beside a steep edge they take in its tail.", "The empty d shell of Rb isn't projected on, though those of Ca, Sr and Ba are. So the other atoms' figures take in part of that weight, and can read up to about a fifth higher than they would beside one of those three.", "The rest of the states lies in shells that aren't named, such as most elements' outer s, or in no orbital, as between the atoms. Most metals' empty p shells aren't projected on, so their neighbours' counts and shares take in part of that weight.", "The d shell of Pu is wide enough to take in part of the neighbours' states, so its weight in the filled states and at the Fermi level can be too high.", "These states are calculated without spin–orbit coupling, which would split Hg 5d, Rb 4p and Te 5p.", "The remaining notes are on the crystal's structure and ground state.", "A partly filled 5f shell has several states in r²SCAN, and a calculation can end in one that is up to 0.1 eV per atom above the lowest, with another gap and another ranking of the magnetic orders. In our tests, r²SCAN's volumes for metals with moments on plutonium ran from 6% too small to 10% too large.", "The ground state's moments on plutonium are the spins alone, without the orbital moments that spin–orbit coupling brings. The real moments on plutonium, and their order, may be quite different, and in many such metals they vanish.", "DFT can miss strong correlation in the 5f bands of plutonium, so the real states at the Fermi level may be quite different.", "r²SCAN+rVV10 can give a metal moments that are too large, or that the real one lacks, and can choose the wrong order."], "caution": "The crystal's structure or ground state is in some doubt; see the notes after the results.", "values": {"filled_shells": {"Rb 4p": {"electrons_per_atom": 6.0, "centre_eV": -12.58, "lower_mark_eV": -12.8, "upper_mark_eV": -12.2}, "Hg 5d": {"electrons_per_atom": 9.9, "centre_eV": -7.94, "lower_mark_eV": -8.2, "upper_mark_eV": -7.5}, "Pu 6d": {"electrons_per_atom": 2.0, "centre_eV": null, "lower_mark_eV": null, "upper_mark_eV": -2.3}, "Pu 5f": {"electrons_per_atom": 5.6, "centre_eV": -1.01, "lower_mark_eV": -1.9, "upper_mark_eV": -0.5}, "Te 5s": {"electrons_per_atom": 1.8, "centre_eV": -11.78, "lower_mark_eV": -12.6, "upper_mark_eV": -9.0}, "Te 5p": {"electrons_per_atom": 4.8, "centre_eV": -3.03, "lower_mark_eV": -5.5, "upper_mark_eV": -1.9}}, "states_at_the_fermi_level_per_eV_per_atom": 0.39, "mean_states_per_eV_per_atom_in_ranges_from_the_fermi_level": {"−1.5 to 0 eV": 0.45, "−0.3 to 0 eV": 0.25, "0 to 0.3 eV": 0.44, "0 to 1.5 eV": 0.44}, "shares_at_the_fermi_level_percent": {"Pu 5f": 65, "Te 5p": 16, "Pu 6d": 1, "Te 5s": 1, "the rest": 17}, "states_at_the_fermi_level_per_eV_per_atom_of_its_element": {"Hg 5d": 0.005, "Pu 6d": 0.037, "Pu 5f": 2.29, "Te 5s": 0.007, "Te 5p": 0.14}}, "structure": {"cell": {"a": 16.771, "b": 4.764, "c": 8.509, "beta": 108.82}, "sites": [["Rb", "4i", 0.1304, 0, 0.5784], ["Hg", "4i", 0.3349, 0, 0.0153], ["Pu", "2a", 0, 0, 0], ["Te", "4i", 0.2026, 0, 0.1894], ["Te", "4i", 0.4994, 0, 0.2533]], "relaxed_in": "r²SCAN+rVV10", "starting_structure": "a calculated one from the Alexandria database"}, "ground_state": {"method": "r²SCAN+rVV10", "program": "our DFT code", "energy_above_hull_meV_per_atom": 57, "magnetic_order": "ferromagnetic", "kind_of_order_is_decided_in_this_method": false}, "notes_on_the_results": {"notes": ["Part of Pu 6d lies far down, among the s bands, which pull its lower mark down to −11.8 eV, and can pull its centre too, which comes out at −4.77 eV, so neither is given as a value.", "Within 1.5 eV of the Fermi level the density of states, per eV and atom and averaged over about 0.1 eV, is highest (1.09) at −0.65 eV. It stays above half of that from −0.72 to −0.53 eV. Within 1.5 eV of the Fermi level it is lowest (0.14) at −0.40 eV.", "The remaining notes are on the crystal's structure and ground state.", "The magnetic order is undecided, since an order that lay near or below parallel spins in rougher runs has no final run on this structure.", "A distortion to a lower symmetry strains the crystal by up to 0.4% and shifts atoms by up to 0.02 Å, which is averaged out in the structure that is given."]}, "run_times": {"this_property": ["Our DFT code, r²SCAN+rVV10 single point with density of states (18 atoms, 100 k-points, 504-point k-mesh for the density of states, spin-polarised): 17 min on 16 vCPUs (Intel Xeon)."]}}